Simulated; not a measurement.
{"material": "P2₁3 CoSi(100) on Pm-3m LaMg(100)", "family": "joints between two conductors", "design": {"substrate": "LaMg", "film": "CoSi", "fit": 1}, "method": "One abrupt interface between two stoichiometric slabs in vacuum, at 0 K, with the film strained to the substrate. Indices are on the axes of each space group's standard setting. Each crystal was relaxed beforehand in r²SCAN+rVV10 in VASP. The learned potential PET-MAD ranked its faces and endings, and with D3 chose the arrangement, and but for magnetic metals and some other magnets set the film's thinning and inner displacements and each slab's far face, which DFT holds as they are. r²SCAN+rVV10 in our DFT code (PAW, 480 eV, dipole correction) relaxed up to 6 Å on each side of the interface, and the same atoms of each slab alone, for up to three pairs of endings. The values are those of the pair with the highest work of separation less the cost of its two cuts, which is the potential's less what the bare slabs gain in DFT.", "check_against_measurements": {"summary": "The works were compared with published values for 30 pairs. The 6 pairs of solid elements, whose values rest on estimated surface energies, were 0.27 J/m² off (root mean square), but the 24 of a metal on a carbide, nitride or boride, mostly measured as liquid drops and then raised by 28% (the median by which the solid metals' calculated surface energies exceed their liquids' measured surface tensions), were 1.3 J/m² too high on average, and their differences hardly beat predicting none (1.15 against 1.26 J/m²). The work functions of 41 faces, nearly all of elements, were 0.31 eV off, and 0.11 eV too low on average. Works between other compounds, and the distance, are unchecked. About a fifth of the library was added after this comparison: most of its magnets, ordered alloys and semimetals, every crystal of over 24 atoms, and those with Pr, Nd or a noble gas.", "properties": {"work of separation": {"bar": "missed, with an error in a change of 1.18 J/m², against a bar of 0.45 and 1.44 for predicting no change", "least_change_taken_as_resolved": "1.45 J/m²"}, "contact potential": {"bar": "missed, with an error in a change of 0.41 eV, against a bar of 0.30 and 0.82 for predicting no change", "least_change_taken_as_resolved": "0.45 eV"}}}, "warnings": ["Nothing tests how far the two crystals would react in time, or whether this interface could be grown. Other faces, endings or oxygen contents can give very different values."], "substrate": {"formula": "LaMg", "space_group": "Pm-3m", "lattice_lengths_A": [3.963, 3.963, 3.963], "face": "(100)", "cells_in_the_ending": 1, "outer_planes_before_relaxing": "La, Mg at 2.0 Å", "on_the_relaxed_bare_face": "each element's outermost atom lies at a depth of 0.0 Å for La and 1.8 Å for Mg", "bare_work_function_eV": 2.52}, "film": {"formula": "CoSi", "space_group": "P2_13", "lattice_lengths_A": [4.376, 4.376, 4.376], "face": "(100)", "cells_in_the_ending": 1, "outer_planes_before_relaxing": "CoSi, CoSi at 0.9 Å, CoSi at 2.2 Å", "on_the_relaxed_bare_face": "each element's outermost atom lies at a depth of 0.0 Å for Si and 0.0 Å for Co", "note": "The lattice lengths are the unstrained crystal's, and the bare levels the strained film's.", "bare_work_function_eV": 4.61}, "fit": "4 cells of CoSi(100) on 5 of LaMg(100), with [001] along [012], in 78.5 Å² and 126 atoms; the film is strained by +1.3% and +1.3% in the plane and −0.7% along its normal", "values": {"work_of_separation_J_per_m2": 2.87, "shortest_distance_across_A": 2.53, "contact_potential_eV": 2.09}, "standard_errors": {}, "definitions": {"work_of_separation_J_per_m2": "The energy to part the interface into two relaxed slabs, with the film still strained.", "shortest_distance_across_A": "The shortest distance between an atom of the substrate and one of the film.", "contact_potential_eV": "The film's work function less the substrate's, on the bare faces that join."}, "search": ["the learned potential PET-MAD, with D3's dispersion, relaxed 32 placings of 2 pairs of endings, and has a work of separation of 3.00 J/m² for this one", "LaMg ends, before relaxing and in one cell of its face, in La, Mg at 2.0 Å", "CoSi ends, before relaxing and in one cell of its face, in CoSi, CoSi at 0.9 Å, CoSi at 2.2 Å", "CoSi is chiral, and the search may have laid it in either hand"], "other_endings": ["in the same DFT with LaMg ending in Mg, La at 2.0 Å, which ranks 0.44 J/m² behind: contact potential +1.09 eV and work of separation 2.43 J/m², with a bare work function of 3.52 eV for LaMg and Co–Mg nearest across (its joined cell's furthest atom, of Mg, moved 1.54 Å; less sure, for a rearranged joined cell and a slab that may have changed form)"], "bonding": "shortest distance across 2.53 Å (Co–La, the film's atom first); contacts within 1.17 times their covalent radii and 0.7 Å of both atoms' shortest: Co–La 11.5 per nm² at 2.53–3.42 Å, Si–La 15.3 per nm² at 2.87–3.51 Å", "structure": {"cell_A": [[3.963, 7.927, 0.0], [-7.927, 3.963, 0.0], [0.0, 0.0, 38.4]], "symbols": "Mg La Mg La Mg La Mg La Mg La Mg La Mg La Mg La Mg La Mg La Mg La Mg La Mg La Mg La Mg La Co Si Si Co Co Si Si Co Co Si Si Co Co Si Si Co Co Si Si Co Co Si Si Co Co Si Si Co Co Si Si Co Co Si Si Co Co Si Si Co Co Si Si Co Co Si Si Co Co Si Si Co Co Si Si Co Co Si Si Co Co Si Si Co Co Si Si Co Co Si Si Co Co Si Si Co Co Si Si Co Co Si Si Co Co Si Si Co Co Si Si Co Co Si Si Co", "substrate_atoms": 30, "positions_from_the_learned_potential_A": [[-1.98, 5.94, 7.36], [-3.96, 3.96, 9.33], [-1.98, 5.94, 11.32], [-4.07, 3.86, 13.25], [-2.28, 5.85, 15.14], [-4.12, 3.34, 17.43], [-1.98, 9.9, 7.36], [-3.96, 7.92, 9.33], [-1.98, 9.91, 11.32], [-3.93, 7.89, 13.08], [-2.23, 9.76, 15.21], [-3.93, 7.56, 17.53], [-5.94, 5.94, 7.36], [-3.96, 11.89, 9.33], [-5.94, 5.94, 11.32], [-0.01, 0.08, 13.3], [-5.85, 6.09, 15.16], [0.15, 0.58, 17.49], [1.98, 5.94, 7.36], [0.0, 3.96, 9.33], [1.98, 5.94, 11.32], [0.04, 4.12, 13.29], [2.39, 5.78, 15.2], [-0.16, 4.54, 17.34], [-1.98, 1.97, 7.36], [0.0, 7.92, 9.33], [-1.98, 1.98, 11.32], [0.06, 7.84, 13.45], [-1.85, 2.18, 15.16], [0.29, 7.7, 16.89], [-5.28, 2.7, 30.98], [-2.92, 2.42, 31.04], [-4.34, 4.71, 30.42], [0.05, 8.43, 30.19], [-3.72, 2.94, 28.91], [-2.11, 1.13, 28.92], [-0.75, 8.81, 28.12], [-1.19, 3.08, 28.04], [-5.31, 2.67, 26.8], [-2.98, 2.49, 26.76], [-4.34, 4.73, 25.95], [0.07, 8.46, 25.91], [-3.73, 2.93, 24.64], [-2.1, 1.14, 24.6], [-0.73, 8.8, 23.78], [-1.19, 3.08, 23.74], [-5.3, 2.65, 22.5], [-2.95, 2.47, 22.42], [-4.34, 4.72, 21.62], [0.1, 8.47, 21.56], [-3.74, 2.94, 20.35], [-2.15, 1.11, 19.98], [-0.82, 8.87, 19.45], [-1.18, 3.11, 19.44], [-3.29, 6.67, 30.98], [-0.94, 6.39, 31.04], [-2.35, 8.67, 30.42], [-1.93, 4.46, 30.19], [-1.74, 6.9, 28.91], [-0.13, 5.09, 28.92], [-2.74, 4.84, 28.12], [0.79, 7.04, 28.04], [-3.33, 6.63, 26.8], [-1.0, 6.45, 26.76], [-2.35, 8.69, 25.95], [-1.91, 4.5, 25.91], [-1.75, 6.9, 24.64], [-0.12, 5.1, 24.6], [-2.72, 4.83, 23.79], [0.79, 7.05, 23.74], [-3.31, 6.63, 22.52], [-0.98, 6.46, 22.42], [-2.33, 8.69, 21.63], [-1.92, 4.5, 21.61], [-1.74, 6.91, 20.33], [-0.14, 5.09, 20.26], [-2.71, 4.95, 19.43], [0.77, 7.03, 19.41], [-1.31, 0.72, 30.98], [-6.88, 4.41, 31.04], [-0.37, 2.73, 30.42], [-3.92, 10.41, 30.19], [0.24, 0.95, 28.91], [-6.07, 3.11, 28.92], [3.21, 6.83, 28.12], [-5.15, 5.06, 28.04], [-1.34, 0.68, 26.8], [-6.94, 4.47, 26.76], [-0.37, 2.75, 25.95], [-3.9, 10.44, 25.91], [0.23, 0.95, 24.64], [-6.06, 3.12, 24.6], [3.22, 6.82, 23.79], [-5.15, 5.06, 23.75], [2.62, 8.59, 22.51], [-6.93, 4.46, 22.44], [-0.38, 2.74, 21.61], [-3.89, 10.46, 21.61], [0.18, 0.94, 20.36], [-6.09, 3.15, 20.12], [3.09, 6.7, 19.46], [-5.12, 5.11, 19.47], [0.67, 4.69, 30.98], [-4.9, 8.37, 31.04], [1.61, 6.69, 30.42], [-5.9, 6.45, 30.19], [2.22, 4.92, 28.91], [-4.09, 7.07, 28.92], [1.23, 2.86, 28.12], [-3.17, 9.02, 28.04], [0.64, 4.65, 26.8], [-4.96, 8.43, 26.76], [1.61, 6.71, 25.95], [-5.88, 6.48, 25.91], [2.21, 4.92, 24.64], [-4.08, 7.08, 24.6], [1.23, 2.85, 23.8], [-3.16, 9.03, 23.74], [0.64, 4.64, 22.51], [-4.96, 8.44, 22.45], [1.62, 6.71, 21.61], [-5.9, 6.48, 21.64], [2.18, 4.86, 20.36], [-4.08, 7.06, 20.36], [1.26, 2.84, 19.42], [-3.15, 9.07, 19.52]], "relaxed_positions_A": [[-1.98, 5.94, 7.36], [-3.96, 3.96, 9.33], [-1.98, 5.94, 11.32], [-4.08, 3.89, 13.29], [-2.18, 5.93, 15.09], [-4.14, 3.4, 17.43], [-1.98, 9.9, 7.36], [-3.96, 7.92, 9.33], [-1.98, 9.91, 11.32], [-3.95, 7.9, 13.06], [-2.26, 9.73, 15.23], [-3.93, 7.53, 17.55], [-5.94, 5.94, 7.36], [-3.96, 11.89, 9.33], [-5.94, 5.94, 11.32], [0.04, 0.06, 13.26], [-5.88, 6.12, 15.14], [0.22, 0.64, 17.53], [1.98, 5.94, 7.36], [0.0, 3.96, 9.33], [1.98, 5.94, 11.32], [0.01, 4.04, 13.23], [2.29, 5.82, 15.15], [-0.15, 4.54, 17.37], [-1.98, 1.97, 7.36], [0.0, 7.92, 9.33], [-1.98, 1.98, 11.32], [0.04, 7.93, 13.38], [-1.83, 2.15, 15.14], [0.37, 7.84, 17.11], [-5.28, 2.69, 31.04], [-2.93, 2.41, 31.1], [-4.34, 4.69, 30.47], [0.04, 8.41, 30.25], [-3.73, 2.92, 28.97], [-2.11, 1.11, 28.98], [-0.76, 8.79, 28.18], [-1.2, 3.06, 28.1], [-5.31, 2.65, 26.86], [-2.98, 2.47, 26.82], [-4.34, 4.71, 26.01], [0.06, 8.44, 25.96], [-3.74, 2.92, 24.7], [-2.11, 1.12, 24.66], [-0.74, 8.79, 23.84], [-1.19, 3.07, 23.8], [-5.31, 2.64, 22.53], [-2.97, 2.46, 22.46], [-4.34, 4.71, 21.67], [0.09, 8.45, 21.62], [-3.77, 2.94, 20.37], [-2.13, 1.09, 20.1], [-0.87, 8.91, 19.56], [-1.19, 3.09, 19.47], [-3.3, 6.65, 31.04], [-0.95, 6.37, 31.1], [-2.36, 8.65, 30.47], [-1.94, 4.45, 30.25], [-1.75, 6.88, 28.97], [-0.13, 5.07, 28.98], [-2.74, 4.83, 28.18], [0.78, 7.02, 28.1], [-3.33, 6.61, 26.86], [-1.0, 6.43, 26.82], [-2.36, 8.67, 26.01], [-1.92, 4.48, 25.96], [-1.76, 6.88, 24.7], [-0.13, 5.08, 24.66], [-2.73, 4.82, 23.84], [0.79, 7.04, 23.79], [-3.32, 6.62, 22.55], [-0.99, 6.44, 22.46], [-2.36, 8.68, 21.68], [-1.94, 4.47, 21.63], [-1.75, 6.9, 20.36], [-0.15, 5.07, 20.29], [-2.71, 4.95, 19.46], [0.76, 7.04, 19.48], [-1.32, 0.7, 31.04], [-6.89, 4.39, 31.1], [-0.38, 2.71, 30.47], [-3.92, 10.39, 30.25], [0.23, 0.94, 28.97], [-6.08, 3.09, 28.98], [3.2, 6.81, 28.18], [-5.16, 5.04, 28.1], [-1.35, 0.67, 26.86], [-6.95, 4.45, 26.82], [-0.38, 2.73, 26.01], [-3.9, 10.43, 25.96], [0.22, 0.93, 24.7], [-6.07, 3.1, 24.66], [3.21, 6.81, 23.85], [-5.15, 5.05, 23.8], [2.61, 8.59, 22.54], [-6.94, 4.44, 22.49], [-0.39, 2.73, 21.66], [-3.92, 10.45, 21.64], [0.19, 0.94, 20.41], [-6.11, 3.15, 20.17], [3.08, 6.72, 19.49], [-5.13, 5.1, 19.49], [0.66, 4.67, 31.04], [-4.91, 8.35, 31.1], [1.6, 6.67, 30.47], [-5.9, 6.43, 30.25], [2.21, 4.9, 28.97], [-4.1, 7.06, 28.98], [1.22, 2.84, 28.18], [-3.18, 9.0, 28.1], [0.63, 4.63, 26.86], [-4.97, 8.41, 26.82], [1.6, 6.69, 26.01], [-5.88, 6.46, 25.96], [2.21, 4.9, 24.7], [-4.09, 7.06, 24.66], [1.23, 2.84, 23.85], [-3.17, 9.02, 23.8], [0.63, 4.63, 22.54], [-4.96, 8.42, 22.49], [1.62, 6.69, 21.68], [-5.91, 6.46, 21.67], [2.17, 4.86, 20.39], [-4.08, 7.05, 20.39], [1.26, 2.86, 19.48], [-3.19, 9.09, 19.55]], "largest_force_eV_per_A": 0.053}, "run_times": ["structure search with the learned potential PET-MAD and D3 (126 atoms): 234 s on 16 vCPUs (AMD EPYC).", "r²SCAN+rVV10 relaxation of a slab in our DFT code, 2 runs (96 to 126 atoms): 68 to 175 s each on 16 vCPUs (AMD EPYC).", "r²SCAN+rVV10 single point of a slab in our DFT code, 2 runs (96 to 126 atoms): 48 to 245 s each on 16 vCPUs (AMD EPYC, Intel Xeon).", "r²SCAN+rVV10 relaxation of a slab in our DFT code, 3 runs (30 to 126 atoms): 80 to 653 s each on 16 vCPUs (AMD EPYC, Intel Xeon).", "r²SCAN+rVV10 single point of a slab in our DFT code, 3 runs (30 to 126 atoms): 76 to 927 s each on 16 vCPUs (AMD EPYC)."]}